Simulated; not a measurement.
{"formula": "KUO3Br", "space_group": "Cmcm", "property": "effective masses", "method": {"name": "r²SCAN without spin–orbit coupling or phonons, as the bare bands' conductivity masses, averaged over each edge's carriers at 300 K", "program": "The DFT code and BoltzTraP2 26.3.1"}, "notes": ["A carrier's mass is the harmonic mean over directions.", "The distance to the next band is the least at one k-point, among the states within 0.1 eV of the edge.", "Values are capped at 50 mₑ. A heavier mass is only rough, and the interpolation's noise can make it far too light.", "In reality an actinide's 5f bands are much changed by spin–orbit coupling and by correlation, which are left out, so the figures for any edge that is made of them are only a rough guide.", "Coordinates of k are in the reciprocal axes of the conventional cell.", "The remaining notes are on the crystal's structure and ground state.", "Where empty 5f levels set the gap, that in r²SCAN can be far narrower than a hybrid functional's, and we haven't tested it against measurement.", "With spin–orbit coupling a gap in r²SCAN is usually too narrow, so it needn't be nearer the real one than the gap without."], "caution": "Some of these results are doubtful; see the notes after them.", "values": {"electron_mass_mₑ": 20, "electron_masses_by_direction_mₑ": {"along c": 6.6, "along b": "over 50", "along a": "over 50"}, "electron_density_of_states_mass_mₑ": 20, "effective_density_of_conduction_states_at_300_K_per_cm3": 2.3e+21, "conduction_bottom_at": "zone-boundary point k = (0, 1, 0)", "distance_to_the_next_conduction_band_eV": 0.0, "hole_mass_mₑ": 3.2, "hole_masses_by_direction_mₑ": {"along a": 2.1, "along c": 2.2, "along b": "over 50"}, "hole_density_of_states_mass_mₑ": 4.5, "effective_density_of_valence_states_at_300_K_per_cm3": 2.4e+20, "valence_top_at": "Γ", "distance_to_the_next_valence_band_eV": 0.23}, "structure": {"cell": {"a": 6.942, "b": 17.981, "c": 4.147}, "sites": [["K", "4c", 0, 0.134, 0.25], ["U", "4c", 0, 0.4149, 0.25], ["O", "4c", 0, 0.5417, 0.25], ["O", "8g", 0.2383, 0.9102, 0.25], ["Br", "4c", 0, 0.7143, 0.25]], "relaxed_in": "r²SCAN", "starting_structure": "a calculated one, made by putting other elements into a structure from the Materials Project or the Crystallography Open Database and relaxing it with the learned potential PET-OMat"}, "ground_state": {"method": "r²SCAN", "program": "dft", "energy_above_hull_meV_per_atom": 0, "magnetic_order": "none"}, "notes_on_the_results": {"notes": ["Electrons, whose edge lies at the zone-boundary point k = (0, 1, 0): 6.60 mₑ along c, 1100 along b and 4000 along a, with a harmonic mean of 19.6. Their density-of-states mass, with all bands and valleys, is 20.3 mₑ. At the edge's own wavevector, the next band lies 0.06 eV higher. Among the states within 0.1 eV of the edge, that vertical distance falls to zero.", "The valence band comes within 0.02 eV of its top at the zone-boundary point k = (0, 1, 0) too.", "Holes, whose edge lies at Γ: 2.13 mₑ along a, 2.20 along c and 5900 along b, with a harmonic mean of 3.25. Their band comes within 0.02 eV of that edge at the zone-boundary point k = (0, 1, 0), where the gap counts as direct. Their density-of-states mass, with all bands and valleys, is 4.55 mₑ. At the edge's own wavevector, the next band lies 0.30 eV lower. Among the states within 0.1 eV of the edge, that vertical distance falls to about 0.23 eV.", "HSE06 puts the conduction bottom at Γ, so the electrons' masses may differ from these.", "The remaining notes are on the crystal's structure and ground state.", "The crystal's relaxation moved far from the starting structure.", "The crystal's relaxation began in space group P2_1/m with 12 atoms in the primitive cell, and ended within 0.03 Å of the higher symmetry of space group Cmcm."], "on_the_method": {"known_error": "We have no test on bands as narrow as its electrons' and holes', whose masses depend strongly on the functional, and whose real carriers often hop as small polarons."}}, "run_times": {"this_property": ["r²SCAN single point with band energies, 2 runs (12 atoms, 36 k-points): 19 s (bands at 1 k-point) and 39 s (bands at 63 k-points) on 4 vCPUs (Intel Xeon).", "r²SCAN single point with band energies, 3 runs (12 atoms, 36 k-points): from 8 s (bands at 220 k-points) to 14 s (bands at 320 k-points) on 16 vCPUs, summing to 30 s.", "BoltzTraP2, band interpolation and Boltzmann transport (12 atoms, 8 bands, 247 irreducible k-points): 8 s on 4 vCPUs (Intel Xeon).", "Together these used 12 vCPU-minutes."]}}